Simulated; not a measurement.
{"formula": "HfO2", "space_group": "P4_2/mnm", "property": "point defect", "of": {"defect": "interstitial O"}, "method": {"name": "DD-RSH-CAM supercell at one k-point, with the atoms held where r²SCAN left them after a search in PBEsol, and corrected for its size", "program": "VASP 6.6.1, with our DFT code for the band gap and the permittivities, and pydefect 0.10.1 for the correction"}, "notes": ["Charges from 0 to −2 were calculated, in a supercell of 72 atoms whose images lie 9.7 Å apart. There, at one mean-value k-point, away from Γ, VASP relaxed eleven defect structures with PBEsol, and then, with r²SCAN, the best at each charge that the defect held. A relaxation stops, often at its first step in the second functional, once it is predicted to gain under 4 meV more in the first or 8 meV in the second, and that gain is counted. One that runs out of steps may have up to 50 meV left. The size correction (after Kumagai and Oba) uses a static permittivity of 25 to 29 by axis.", "VASP then ran DD-RSH-CAM on four of the defect's structures and on the perfect cell, with the atoms held. Those are the states that were stable in r²SCAN or might become so, and the hybrid hasn't tested any other charge. The valence-band top is the perfect cell's highest level, moved by r²SCAN's step from its k-point to the true top, and the gap of 6.9 eV is DD-RSH-CAM's by our DFT code. These values leave out spin–orbit coupling, which hardly changes the ground state's gap. DD-RSH-CAM's share of exact exchange falls from 100% at short range to 23% at long range, which is the inverse of the crystal's electronic permittivity, and is half way between at 0.3 Å. Where a band edge is made of d levels whose shell isn't full, DD-RSH-CAM's gap can be far too wide: by 1 to 3 eV in the monoxides from MnO to NiO (Liu et al., 2020, J. Phys.: Condens. Matter 32, 015502). In our tests it is 0.7 eV too wide in TiO₂, whose shell is empty, and in LiCoO₂, whose cobalt has no moment, it is 6.5 eV where HSE06 gives 4.2.", "Only the nearest neighbours are listed, so longer bonds may be left out.", "The remaining notes are on the crystal's structure and ground state.", "The gap in r²SCAN is typically 20 to 30% too narrow, by our tests."], "caution": "Some of these results are doubtful; see the notes after them.", "structure": {"cell": {"a": 4.838, "c": 3.22}, "sites": [["Hf", "2a", 0, 0, 0], ["O", "4f", 0.3051, 0.3051, 0]], "relaxed_in": "r²SCAN", "starting_structure": "a calculated one from the Materials Project"}, "values": {"host_band_gap_eV": 6.86, "stable_charges": null, "transition_levels": [{"charges": "0/-2", "above_valence_band_eV": 3.21, "below_conduction_band_eV": 3.65}]}, "ground_state": {"method": "r²SCAN", "program": "our DFT code", "energy_above_hull_meV_per_atom": 41, "magnetic_order": "none"}, "notes_on_the_results": {"notes": ["The study in r²SCAN has these doubts. A separate search, for the crystal's doping limits, found this defect lower, with a formation energy at the valence-band top of 12.33 eV at a charge of −3. So which charges are stable isn't settled, nor is any level or energy that this undercuts. The hybrid ran only on its structures, so a level beside a charge of −3 isn't settled here either.", "As the Fermi level rises through the gap, the defect's charge seems to go from 0 to −2. (0/−2) lies 3.21 eV above the valence-band top and 3.65 eV below the conduction-band bottom. It takes more than one electron at once (negative U), and there the charge −1 lies 0.42 eV higher. No positive state was found to be stable in the gap.", "Counting from the valence-band top, the study from r²SCAN's energies, in HSE06's gap of 5.6 eV, has (0/−2) at 2.13 eV. That puts (0/−2) 3.51 eV below HSE06's conduction-band bottom.", "At a charge of −2, it has 4 Hf at 2.20 to 2.24 Å and 4 O at 2.24 to 2.61 Å, and one O atom has moved 1.1 Å away from it. At a charge of 0, it has 1 O at 1.51 Å, and one O atom has moved 0.8 Å away from it.", "At a charge of 0, DD-RSH-CAM leaves a force of 1.8 eV/Å, net of any in the perfect cell, on an atom, so that state might gain up to some tenths of an eV by relaxing.", "No run was made at a positive charge, since the search stops where PBEsol shows no level of the defect's own for more holes, so such a state isn't ruled out.", "The remaining notes are on the crystal's structure and ground state.", "The crystal lies 41 meV per atom above another structure of this formula, a measured one (COD 1528988) in space group P2_1/c."], "on_the_method": {"known_error": "This sort of defect wasn't checked systematically, but donors' levels deeper than 0.1 eV were 0.4 eV from measured ones on average, and anion vacancies' 0.2 eV."}}, "run_times": {"this_property": ["Our DFT code, r²SCAN DFPT permittivity and Born charges with their ground state (6 atoms, 175 k-points, further k-points of its own for the field's response): 14 s on 4 vCPUs (Intel Xeon).", "Our DFT code, RPA@r²SCAN dielectric matrix at one q-point with its ground state (6 atoms, 8 k-points, 677 empty bands, 150 eV screening cutoff): 10 s on 4 vCPUs (Intel Xeon).", "Our DFT code, DD-RSH-CAM single point (6 atoms, 64 k-points): 13 s on 16 vCPUs (Intel Xeon).", "Our DFT code, DD-RSH-CAM's screened stand-in single point with band energies (6 atoms, 64 k-points, bands at 1 k-point): 16 s on 16 vCPUs (Intel Xeon).", "Our DFT code, r²SCAN single point (6 atoms, 175 k-points): 6 s on 4 vCPUs (Intel Xeon).", "Our DFT code, HSE06 single point with band energies (6 atoms, 64 k-points, bands at 1 k-point): 12 s on 16 vCPUs (Intel Xeon).", "Our DFT code, r²SCAN single point with band energies (6 atoms, 250 k-points, bands at 4 k-points): 4 s on 4 vCPUs (Intel Xeon).", "Our DFT code, r²SCAN DFPT Γ-point phonons, permittivity and Born charges with their ground state (6 atoms, 175 k-points, further k-points of its own for the field's response): 26 s on 4 vCPUs (Intel Xeon).", "pydefect, finite-size charge corrections, 17 runs: 2 to 3 s each on 4 vCPUs (AMD EPYC), summing to 36 s.", "Its runs, timed or not, include those on the perfect crystal, and the semilocal search for the defect's structures."]}}